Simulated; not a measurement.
{"material": "amorphous SiO₂/largely crystalline HfO₂ with an oxide layer of 75% Tl and 25% La", "family": "dipole layers between amorphous silica and largely crystalline hafnia", "design": {"dopant": "Tl", "codopant": "La", "share": 25}, "added_cations_1e14_per_cm2": {"La": 1.81, "Tl": 5.44}, "method": "Learned potentials made this structure. NEP89 quenched the two films, and PET-MAD relaxed them, and then, with every mass set to 25 u, melted the middle of the stack at 5000 K, held it at 3200 K for 4.5 ps, cooled it to 1400 K in 9 ps and then to 100 K, and relaxed it. r²SCAN at 500 eV (PAW, Γ point, dipole correction) then relaxed it for up to 12 steps, towards 0.12 eV/Å. Atoms tagged 0 stayed where the potentials put them, and those tagged 2 moved as one body. The undoped stacks' and crystalline oxides' values were calculated beforehand in the DFT code, with the same PAW files. A threshold shift is the vacuum step of a blank, which is the same stack with a layer of HfO₂, less this stack's.", "check_against_measurements": "This method missed its check: for six elements, differences between mean shifts were 0.32 V off, where 0.25 was allowed and predicting no change gives 0.44. That supports a large change's direction, and not its size. The other quantities are unchecked. No measured shift was compared for Tl.", "limits": "There is no silicon channel, gate metal or fixed charge, and the layer was put at the interface by hand. The potentials have no explicit long-range electrostatics. PET-MAD's energies favour large dipoles more than r²SCAN's do, so it probably exaggerates differences between layers. The slab's free faces can set its gap. The melt's height is fixed by an assumed volume for each oxide, which the added thickness mostly repeats.", "note": "This is one small glass. Its step scatters from glass to glass by 0.6 to 1.2 V, depending on the layer, so only the mean of many is a prediction. A state's shares are as the DFT code divides it among the atoms, and another division would give other shares.", "zero_of_the_shifts": "The blank only adds HfO₂ to HfO₂, which should shift nothing, yet its vacuum step lies 0.26 ± 0.05 V from that of the stack with no layer, for an unknown cause. So the zero of these shifts is unsure by about that much, and those from the blank were mostly more negative than the measured ones.", "threshold_shift_of_all_cells_V": {"mean": -1.09, "standard_error": 0.087, "cells": 125, "mean_from_the_stack_with_no_layer": -0.82}, "r2SCAN": {"vacuum_step_hafnia_less_silica_eV": 0.5, "slab_gap_eV": 3.277, "highest_filled_state_shares": {"O": 0.59, "Si": 0.01, "Hf": 0.03, "Tl": 0.37, "La": 0.0}, "lowest_empty_state_shares": {"O": 0.34, "Si": 0.03, "Hf": 0.03, "Tl": 0.53, "La": 0.08}, "threshold_shift_V": -1.234, "largest_force_left_eV_per_angstrom": 0.273, "dopants": {"La": {"effective_coordination_number": 5.36, "oxygen_bond_angstrom": 2.428, "share_of_its_oxygens_on_Si": 0.56, "share_of_its_oxygens_on_Hf": 0.56}, "Tl": {"effective_coordination_number": 4.23, "oxygen_bond_angstrom": 2.659, "share_of_its_oxygens_on_Si": 0.67, "share_of_its_oxygens_on_Hf": 0.42}}, "Si_O_Si_bridges": 44, "oxygens_on_one_Si": 8, "O_O_bonds": 0}, "structure_from_the_learned_potentials": {"cell_angstrom": [10.5, 10.5, 29.0], "elements": "O O Si O O O O O O O Si O O O Si Si O O Si Si O O Si Si O O Si O Si Si O Si Si Si Si Si O Si Si O Si O Si O O O O O Si O O O O O O Si O O O O O O O Si O O Si O O O O O O Hf Hf Hf O O O Hf O O O O O Hf O O O Hf Hf Hf O O O Hf O O O O O Hf O O O O O O O Hf O O O O Hf O Hf O O Hf Hf O O O Hf O O O O O Hf O Hf Hf Hf Hf O Hf O O O Hf O Hf Tl O Tl Tl O La O La Tl O Tl Tl O O", "tags": "10100010110100101111011010000011100011111111101011110000100000100001011122112221211122111112122221211212212122121111121221112222222111121112222111111111111111", "positions_angstrom": [[8.446, 8.839, 9.942], [10.096, 2.97, 6.019], [1.013, 9.864, 11.186], [10.276, 7.886, 8.142], [8.275, 9.634, 7.499], [0.673, 5.413, 7.261], [8.276, 4.718, 10.389], [6.567, 9.819, 5.354], [1.107, 6.234, 9.692], [0.946, 0.862, 11.82], [7.968, 6.648, 6.368], [5.776, 6.39, 13.216], [10.433, 0.871, 7.564], [6.603, 4.826, 8.36], [6.227, 7.284, 12.017], [10.237, 1.318, 6.009], [4.42, 3.476, 13.235], [9.223, 2.083, 12.769], [7.98, 1.625, 11.819], [2.204, 5.567, 10.734], [8.426, 7.992, 5.512], [4.02, 2.107, 11.058], [5.163, 3.042, 11.904], [3.906, 7.888, 7.918], [3.434, 6.66, 10.724], [9.047, 0.356, 5.385], [1.273, 0.52, 8.395], [5.052, 3.951, 6.539], [8.095, 9.594, 5.886], [8.754, 8.41, 8.451], [5.709, 4.085, 10.787], [3.707, 8.227, 10.869], [3.206, 2.676, 9.735], [2.573, 0.771, 5.855], [4.541, 2.48, 6.989], [5.128, 10.182, 6.019], [2.449, 9.121, 11.471], [0.282, 2.338, 12.251], [8.63, 9.065, 11.534], [7.702, 8.017, 12.314], [6.728, 5.075, 9.996], [5.089, 8.492, 11.685], [9.778, 5.608, 16.488], [2.762, 4.197, 9.974], [1.8, 5.398, 12.248], [2.347, 10.496, 7.29], [6.487, 2.089, 12.243], [4.578, 6.407, 7.769], [9.228, 3.475, 9.977], [0.044, 3.276, 10.915], [6.433, 6.565, 10.536], [8.312, 2.126, 10.285], [7.896, 7.128, 7.937], [5.435, 1.147, 6.701], [3.135, 2.264, 6.193], [9.962, 4.317, 6.981], [7.974, 0.013, 11.838], [4.354, 2.448, 8.596], [2.32, 7.533, 7.679], [6.473, 6.124, 6.011], [8.878, 5.3, 6.258], [1.109, 0.936, 5.174], [4.027, 8.71, 9.326], [0.96, 6.769, 8.155], [9.624, 3.639, 8.428], [4.681, 8.892, 6.904], [5.628, 5.337, 7.162], [1.953, 1.771, 9.213], [3.78, 10.468, 5.095], [10.241, 9.052, 11.852], [1.264, 2.887, 13.367], [0.867, 9.972, 9.566], [5.771, 5.603, 21.894], [7.026, 2.101, 23.476], [8.579, 3.795, 18.558], [6.037, 2.08, 19.751], [8.494, 5.605, 22.081], [5.772, 2.101, 21.893], [5.734, 0.352, 23.85], [3.414, 7.272, 18.278], [5.732, 7.358, 23.85], [1.914, 3.823, 19.987], [4.552, 9.151, 18.272], [9.001, 7.072, 16.454], [0.479, 3.853, 23.842], [9.61, 7.353, 22.368], [1.944, 9.515, 18.005], [9.888, 7.287, 20.245], [7.517, 5.598, 18.337], [3.345, 0.379, 18.68], [8.644, 0.363, 18.41], [7.028, 9.1, 23.476], [7.115, 0.328, 19.896], [3.246, 2.104, 22.09], [5.774, 9.098, 21.892], [9.608, 3.853, 22.368], [0.48, 0.352, 23.843], [7.121, 7.382, 20.065], [8.496, 9.102, 22.082], [4.613, 3.851, 20.115], [7.418, 9.036, 18.158], [4.358, 7.356, 22.38], [9.985, 8.911, 18.265], [8.175, 7.351, 23.898], [2.92, 3.853, 23.902], [3.52, 3.811, 16.26], [5.732, 3.855, 23.851], [2.192, 2.05, 18.204], [8.173, 3.853, 23.894], [1.771, 9.102, 23.475], [2.234, 5.512, 18.221], [0.478, 7.353, 23.843], [4.617, 7.333, 20.208], [9.873, 3.916, 20.189], [5.99, 5.605, 19.77], [7.443, 2.117, 18.14], [0.819, 2.121, 19.785], [0.522, 5.597, 21.886], [4.754, 5.687, 18.159], [1.772, 5.601, 23.474], [7.027, 5.603, 23.475], [1.922, 7.44, 19.746], [4.62, 0.355, 20.276], [7.131, 3.804, 20.02], [9.609, 0.354, 22.37], [3.244, 9.106, 22.09], [2.92, 0.354, 23.905], [3.244, 5.605, 22.088], [0.519, 2.101, 21.888], [8.175, 0.352, 23.897], [4.36, 0.354, 22.381], [9.875, 0.305, 20.152], [8.571, 7.363, 18.639], [0.794, 9.156, 19.783], [5.972, 9.082, 19.748], [4.36, 3.855, 22.378], [10.1, 5.641, 18.161], [3.371, 3.831, 18.326], [2.738, 7.52, 16.401], [0.521, 9.098, 21.888], [8.492, 2.102, 22.081], [1.773, 2.102, 23.474], [2.918, 7.353, 23.903], [0.889, 5.59, 19.776], [0.069, 2.003, 15.92], [0.555, 5.808, 15.539], [5.991, 0.186, 9.532], [5.599, 2.487, 15.882], [9.076, 0.124, 16.434], [2.452, 4.813, 14.407], [4.712, 1.962, 18.201], [0.74, 8.419, 16.286], [6.241, 5.885, 15.507], [1.945, 0.374, 20.159], [7.274, 9.359, 15.616], [3.131, 1.25, 13.699], [9.938, 2.126, 18.311], [8.957, 4.218, 16.44]]}, "structure_after_r2SCAN": {"cell_angstrom": [10.5, 10.5, 29.0], "elements": "O O Si O O O O O O O Si O O O Si Si O O Si Si O O Si Si O O Si O Si Si O Si Si Si Si Si O Si Si O Si O Si O O O O O Si O O O O O O Si O O O O O O O Si O O Si O O O O O O Hf Hf Hf O O O Hf O O O O O Hf O O O Hf Hf Hf O O O Hf O O O O O Hf O O O O O O O Hf O O O O Hf O Hf O O Hf Hf O O O Hf O O O O O Hf O Hf Hf Hf Hf O Hf O O O Hf O Hf Tl O Tl Tl O La O La Tl O Tl Tl O O", "tags": "10100010110100101111011010000011100011111111101011110000100000100001011122112221211122111112122221211212212122121111121221112222222111121112222111111111111111", "positions_angstrom": [[8.403, 8.85, 9.919], [10.096, 2.97, 6.019], [1.013, 9.792, 11.135], [10.276, 7.886, 8.142], [8.275, 9.634, 7.499], [0.673, 5.413, 7.261], [8.272, 4.659, 10.398], [6.567, 9.819, 5.354], [1.104, 6.238, 9.684], [0.795, 0.768, 11.723], [7.968, 6.648, 6.368], [5.886, 6.402, 13.25], [10.433, 0.871, 7.564], [6.603, 4.826, 8.36], [6.257, 7.241, 11.99], [10.237, 1.318, 6.009], [4.515, 3.519, 13.18], [9.176, 2.105, 12.713], [7.978, 1.576, 11.766], [2.176, 5.54, 10.73], [8.426, 7.992, 5.512], [3.99, 2.074, 11.032], [5.146, 2.972, 11.857], [3.906, 7.888, 7.918], [3.427, 6.615, 10.742], [9.047, 0.356, 5.385], [1.273, 0.52, 8.395], [5.052, 3.951, 6.539], [8.095, 9.594, 5.886], [8.754, 8.41, 8.451], [5.71, 4.004, 10.723], [3.71, 8.177, 10.881], [3.192, 2.67, 9.732], [2.573, 0.771, 5.855], [4.541, 2.48, 6.989], [5.128, 10.182, 6.019], [2.448, 9.069, 11.455], [0.256, 2.257, 12.203], [8.651, 9.022, 11.505], [7.737, 7.964, 12.278], [6.732, 5.02, 9.995], [5.107, 8.436, 11.675], [9.413, 4.571, 15.946], [2.75, 4.193, 9.943], [1.704, 5.351, 12.21], [2.347, 10.496, 7.29], [6.461, 1.981, 12.143], [4.578, 6.407, 7.769], [9.229, 3.426, 9.97], [0.054, 3.221, 10.879], [6.436, 6.513, 10.522], [8.32, 2.063, 10.228], [7.896, 7.128, 7.937], [5.435, 1.147, 6.701], [3.135, 2.264, 6.193], [9.962, 4.317, 6.981], [8.03, -0.032, 11.843], [4.354, 2.448, 8.596], [2.32, 7.533, 7.679], [6.473, 6.124, 6.011], [8.878, 5.3, 6.258], [1.109, 0.936, 5.174], [4.031, 8.673, 9.337], [0.96, 6.769, 8.155], [9.624, 3.639, 8.428], [4.681, 8.892, 6.904], [5.628, 5.337, 7.162], [1.942, 1.771, 9.195], [3.78, 10.468, 5.095], [10.26, 8.911, 11.744], [1.246, 2.706, 13.33], [0.914, 9.911, 9.512], [5.414, 4.489, 21.302], [6.669, 0.987, 22.884], [8.245, 2.695, 17.996], [5.68, 0.965, 19.17], [8.137, 4.491, 21.489], [5.415, 0.988, 21.302], [5.377, -0.762, 23.258], [3.054, 6.18, 17.729], [5.375, 6.244, 23.258], [1.556, 2.711, 19.396], [4.188, 8.042, 17.682], [8.535, 5.971, 15.934], [0.122, 2.74, 23.25], [9.253, 6.239, 21.777], [1.562, 8.412, 17.417], [9.538, 6.185, 19.657], [7.157, 4.473, 17.781], [2.989, -0.732, 18.084], [8.288, -0.776, 17.834], [6.671, 7.986, 22.884], [6.77, -0.772, 19.302], [2.889, 0.99, 21.498], [5.417, 7.984, 21.3], [9.251, 2.739, 21.776], [0.123, -0.761, 23.251], [6.749, 6.268, 19.498], [8.139, 7.988, 21.49], [4.269, 2.745, 19.525], [7.026, 7.923, 17.598], [4.001, 6.242, 21.788], [9.591, 7.83, 17.703], [7.818, 6.238, 23.307], [2.563, 2.74, 23.31], [3.162, 2.739, 15.77], [5.375, 2.742, 23.259], [1.831, 0.936, 17.603], [7.816, 2.739, 23.302], [1.414, 7.988, 22.883], [1.882, 4.418, 17.645], [0.121, 6.239, 23.251], [4.247, 6.23, 19.61], [9.531, 2.798, 19.594], [5.632, 4.489, 19.186], [7.087, 1.019, 17.526], [0.464, 1.004, 19.194], [0.165, 4.483, 21.294], [4.406, 4.616, 17.562], [1.415, 4.487, 22.882], [6.67, 4.489, 22.883], [1.562, 6.348, 19.172], [4.269, -0.754, 19.675], [6.788, 2.676, 19.435], [9.252, -0.76, 21.778], [2.887, 7.992, 21.498], [2.562, -0.76, 23.313], [2.887, 4.491, 21.496], [0.162, 0.987, 21.296], [7.818, -0.762, 23.305], [4.003, -0.76, 21.789], [9.529, -0.798, 19.56], [8.189, 6.257, 18.082], [0.435, 8.06, 19.21], [5.604, 7.975, 19.172], [4.003, 2.742, 21.786], [9.726, 4.556, 17.608], [3.009, 2.712, 17.791], [2.412, 6.438, 15.808], [0.164, 7.985, 21.296], [8.135, 0.988, 21.489], [1.416, 0.989, 22.882], [2.561, 6.24, 23.311], [0.535, 4.497, 19.197], [-0.436, 0.848, 15.321], [0.178, 4.981, 15.07], [5.897, 0.204, 9.617], [5.745, 1.4, 15.44], [8.653, -1.013, 15.842], [2.438, 4.506, 14.324], [4.372, 0.847, 17.599], [0.268, 7.44, 15.698], [6.108, 4.688, 15.013], [1.603, -0.735, 19.57], [6.463, 8.462, 15.193], [2.718, 0.936, 14.354], [9.58, 1.003, 17.706], [8.667, 3.135, 15.848]]}, "run_times": ["melt and quench of 2 cells with the learned potential PET-MAD, 64 runs (158 atoms): 2,806 to 4,915 s each on 4 vCPUs (AMD EPYC, Intel Xeon).", "r²SCAN relaxation, 125 runs (158 atoms): 82 to 870 s each on 16 vCPUs (AMD EPYC, Intel Xeon).", "HSE06 single point, 4 runs (158 atoms): 416 to 994 s each on 16 vCPUs (AMD EPYC, Intel Xeon)."]}